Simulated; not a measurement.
{"formula": "KH3Se2O6", "space_group": "Pbcn", "property": "the gap and the moments in HISS, a hybrid with two range separations", "method": {"name": "a middle-range hybrid, starting from the crystal as relaxed in r²SCAN+rVV10", "program": "dft", "run_in": "HISS", "in_general": "HISS has exact exchange only at middle range (Lucero et al., 2012). Spin–orbit coupling and zero-point motion are left out. Allowing for those, in our tests it usually beat HSE06 in main-group semiconductors above 1.5 eV (tetrahedral ones mostly within 0.3), copper and silver halides, and wide-gap ionic crystals, though there it stays too narrow. Narrower gaps were too wide, and transition-metal oxides' by up to 3 eV. The DFT code gives the levels and the moments, and our own scripts find the band edges among them.", "caveats": ["The authors of HISS fitted its three parameters partly to the band gaps of a small set of solids, and this crystal may have been among them.", "In the real crystal, the H of each of the shortest hydrogen bonds lies in one of two places at random. Here it lies midway between them."]}, "notes": ["The DFT code calculated the crystal as relaxed in r²SCAN+rVV10, with no atom moved, in HISS, which has exact exchange only at middle range, on PBE: at most 36%, where two electrons are 0.8 Å apart, and none where they meet or are far apart."], "structure": {"cell": {"a": 15.927, "b": 6.075, "c": 6.246}, "sites": [["K", "4c", 0, 0.1815, 0.25], ["H", "4c", 0, 0.62, 0.25], ["H", "8d", 0.1751, 0.0649, 0.5356], ["Se", "8d", 0.1505, 0.3208, 0.7971], ["O", "8d", 0.0638, 0.3894, 0.6443], ["O", "8d", 0.1124, 0.1091, 0.9359], ["O", "8d", 0.2103, 0.1889, 0.5973]], "relaxed_in": "r²SCAN+rVV10", "starting_structure": "a calculated one from the Materials Project"}, "values": {"band_gap_by_HISS_in_eV": 6.85, "excess_of_the_least_direct_gap_over_the_band_gap_by_HISS_in_eV": 0}, "notes_on_the_results": {"notes": ["Band gap (HISS): 6.85 eV, direct, at Γ. r²SCAN+rVV10's own gap is 5.02 eV, and direct."]}, "run_times": {"this_calculation": ["HISS single point with band energies (48 atoms, 12 k-points, bands at 6 k-points): 4.2 min on 16 vCPUs (AMD EPYC)."]}}